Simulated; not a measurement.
{"formula": "MgNiRh14", "space_group": "P4/mmm", "property": "magnetic ordering temperature, exchange couplings and magnons", "method": {"name": "r²SCAN linear response, with a classical Monte Carlo", "program": "The DFT code and UppASD 6.0.2"}, "notes": ["The spins are turned slightly, with all the electrons free to relax, and the energy is mapped on E = −Σ J e·e over pairs of unit vectors, so a positive J favours parallel spins.", "The model leaves out anisotropy, which can hold a collinear order against a small gain.", "The Curie–Weiss temperature is much rougher than an ordering temperature, and can have the wrong sign where couplings compete.", "A coupling's neighbours are the number of such pairs that an atom of its first site has, on average.", "An element's sites are numbered as they come in the structure.", "The remaining notes are on the crystal's structure and ground state.", "r²SCAN can give a metal moments that are too large, or that the real one lacks, and can choose the wrong order."], "structure": {"cell": {"a": 5.366, "c": 7.6}, "sites": [["Mg", "1a", 0, 0, 0], ["Ni", "1c", 0.5, 0.5, 0], ["Rh", "1b", 0, 0, 0.5], ["Rh", "1d", 0.5, 0.5, 0.5], ["Rh", "2e", 0, 0.5, 0.5], ["Rh", "2f", 0, 0.5, 0], ["Rh", "8r", 0.253, 0.253, 0.2515]], "relaxed_in": "r²SCAN", "starting_structure": "a calculated one from the Alexandria database"}, "values": {"curie_temperature_K": null, "mean_field_temperature_K": null, "curie_weiss_temperature_K": 128, "model_keeps_the_order": false, "magnon_bandwidth_meV": null, "mean_spins_with_what_they_induce_μB": {"Ni": 2.31, "Rh4": 0.32}, "chief_couplings": [{"pair": "Ni–Rh4", "distance_Å": 2.68, "neighbours": 4, "J_meV": 11.2}, {"pair": "Ni–Rh4", "distance_Å": 6.0, "neighbours": 8, "J_meV": 0.17}, {"pair": "Ni–Rh4", "distance_Å": 8.06, "neighbours": 4, "J_meV": -0.6}, {"pair": "Ni–Rh4", "distance_Å": 8.06, "neighbours": 8, "J_meV": 0.2}, {"pair": "Ni–Rh4", "distance_Å": 9.68, "neighbours": 16, "J_meV": -0.29}, {"pair": "Ni–Rh4", "distance_Å": 9.68, "neighbours": 8, "J_meV": -0.01}, {"pair": "Rh4–Rh4", "distance_Å": 3.79, "neighbours": 4, "J_meV": -0.07}, {"pair": "Ni–Ni", "distance_Å": 5.37, "neighbours": 4, "J_meV": 4.5}, {"pair": "Ni–Ni", "distance_Å": 7.59, "neighbours": 6, "J_meV": 1.0}, {"pair": "Ni–Ni", "distance_Å": 10.74, "neighbours": 4, "J_meV": -0.6}, {"pair": "Ni–Ni", "distance_Å": 10.74, "neighbours": 8, "J_meV": 0.3}]}, "ground_state": {"method": "r²SCAN", "program": "dft", "energy_above_hull_meV_per_atom": 38, "magnetic_order": "ferromagnetic"}, "notes_on_the_results": {"notes": ["In this calculation it is a metal. The moments on Rh2 (0.19 μB), Rh3 (0.18 μB) and Rh5 (0.13 μB) count as induced, and not as spins. Induced moments are by Hirshfeld's partitioning.", "All of one atom's couplings add up to: Ni +65.7, Rh4 +20.4 meV. The model fades them out between 12 and 24 Å, and each sum is of the faded ones, though the chief couplings are given whole.", "Cooled in UppASD, the model ends in another collinear order, 0.67 meV per spin below this order. That gain is 3.6% of the cooled state's energy. In that state the Ni–Rh4 pairs at 8.06 Å that are parallel in this order have a mean cosine of −0.33, and the Ni–Rh4 pairs at 9.68 Å that are parallel in this order have a mean cosine of −0.33.", "In a classical Monte Carlo (UppASD) the cooled state orders at 76 K, against 168 K in mean field. Since that state isn't the collinear order that was calculated, neither of its temperatures is given as a value. Couplings from small turns may not hold so far from the calculated order, so they suggest only that turning some spins would lower it. Pairs with the small moments of Rh4 carry 77% of the couplings. Such moments change their size as they turn, which the model leaves out, so the temperatures are rough.", "The response is on a k-mesh of 567 points, with a smearing of 0.1 eV.", "A metal's distant couplings converge slowly. In our test on 142 metals of up to 16 atoms, by the force theorem, a k-mesh 1.5 times as fine, with the couplings faded out by 36 Å, changed the mean-field temperature by a median 1%. It changed those stiffnesses and magnon speeds that we would give as values by a median 3%, and one in ten by over 14%, and it reversed the order's stability against small turns in 9 of the metals."]}, "run_times": {"this_property": ["r²SCAN single point (16 atoms, 64 k-points, spin-polarised, light settings): 19 s on 4 vCPUs (Intel Xeon).", "r²SCAN single point with exchange couplings (16 atoms, 567 k-points, spin-polarised): 13 min on 16 vCPUs (Intel Xeon).", "UppASD, classical Heisenberg Monte Carlo temperature scan with the model's ground state (3 spins and 1,155 couplings per cell, supercells of some thousands of spins): 11 min on 2 vCPUs (AMD EPYC).", "Together these used 3.9 vCPU-hours."]}}